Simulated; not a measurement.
{"formula": "TiV2Re3", "space_group": "P4/mmm", "property": "relaxed structure and formation energy", "method": {"name": "r²SCAN", "program": "our DFT code", "known_error": "On alloys and other crystals with few anions or none in our tests, it missed measured formation enthalpies by 0.05 eV per atom and volumes by 1.5% on average. Its competing phases and elements may have used any of our builds. Put on one zero, their energies agreed within 0.13 meV per atom in nine of ten, but about one magnetic run in fifty ended in another state."}, "notes": ["A learned potential took the relaxation's first steps, and DFT finished it. No distortion of lower symmetry was looked for, except any that an order of spins or orbitals brings, so the crystal may be unstable against one.", "The values with spin–orbit coupling rest on a further run, with no atom moved. All the others leave it out. In our tests on six compounds, our DFT code and VASP differed by 0.01 eV per atom on average in the coupling's effect on the formation energy.", "The hull is built from a list of measured and predicted phases of these elements, in the same method. Most of those were relaxed by a learned potential and then loosely by DFT, which in a few left the potential's cell as it was.", "In our tests the cohesive energies of 22 transition metals missed by 0.4 eV per atom on average, and a compound carries its elements' errors in proportion.", "The states at the Fermi level are averaged over about 0.1 eV.", "A label such as Re1 counts that element's sites, in the structure's order.", "The formation energy is relative to ω-Ti (lower in r²SCAN than its usual form), bcc V and hcp Re.", "Our list of phases has no other structure of this formula, so none was compared."], "values": {"formation_energy_eV_per_atom": -0.461, "energy_above_hull_meV_per_atom": 0, "cohesive_energy_eV_per_atom": 6.57, "band_gap_eV": 0.0, "states_at_fermi_level_per_eV_per_atom": 0.48, "unenhanced_sommerfeld_coefficient_mJ_per_K2_per_mol_of_atoms": 1.12, "density_g_per_cm3": 13.83, "volume_Å3_per_atom": 14.17, "magnetic_order": "none", "formation_energy_with_spin_orbit_eV_per_atom": -0.44, "band_gap_with_spin_orbit_eV": 0.0, "states_at_fermi_level_with_spin_orbit_per_eV_per_atom": 0.48, "dimensions_of_bonding": 3, "is_polar": false, "nearest_neighbours_Å": {"V–Re": 2.61, "Ti–Re": 2.68}, "neighbours": {"Ti": "8 Re at 2.68 Å, 4 Ti at 3.04 Å and 2 V at 3.07 Å", "V": "8 Re (4 at 2.61 and 4 at 2.63 Å), 5 V (1 at 3.03 and 4 at 3.04 Å) and 1 Ti at 3.07 Å", "Re1": "8 V at 2.63 Å and 6 Re (2 at 2.99 and 4 at 3.04 Å)", "Re2": "4 V at 2.61 Å, 4 Ti at 2.68 Å and 6 Re (1 at 2.99, 4 at 3.04 and 1 at 3.20 Å)"}, "lowest_mixture_of_other_formulas": [{"formula": "TiV5Re6", "space_group": "Cmmm", "share_of_atoms": 0.5, "formation_energy_eV_per_atom": -0.451, "structure_is_from": "Alexandria"}, {"formula": "TiVRe2", "space_group": "P4/mmm", "share_of_atoms": 0.5, "formation_energy_eV_per_atom": -0.465, "structure_is_from": "OQMD"}], "energy_above_that_mixture_meV_per_atom": -3}, "structure": {"cell": {"a": 3.044, "c": 9.18}, "sites": [["Ti", "1a", 0, 0, 0], ["V", "2g", 0, 0, 0.335], ["Re", "1d", 0.5, 0.5, 0.5], ["Re", "2h", 0.5, 0.5, 0.1746]], "relaxed_in": "r²SCAN", "before_relaxation": {"source": "a calculated one from the Open Quantum Materials Database", "space_group": "P4/mmm", "cell": {"a": 3.047, "c": 9.184}, "sites": [["Ti", "1a", 0, 0, 0], ["V", "2g", 0, 0, 0.3349], ["Re", "1d", 0.5, 0.5, 0.5], ["Re", "2h", 0.5, 0.5, 0.1739]]}}, "notes_on_the_results": {"notes": ["The relaxed crystal is itself among the listed phases, one from OQMD.", "No lower state came from starting with parallel spins."]}, "run_times": {"relaxation_and_ground_state": ["The learned potential PET-OMat, first guess at the structure, which DFT may not use (6 atoms): 10 s on 4 vCPUs (AMD EPYC).", "Our DFT code, r²SCAN single point, 5 runs (6 atoms): from 7 s (384 k-points, light settings) to 12 s (1,014 k-points) on 4 vCPUs (Intel Xeon), summing to 51 s.", "Our DFT code, r²SCAN relaxation (6 atoms, 432 k-points, 5 steps): 13 s on 4 vCPUs (Intel Xeon).", "Our DFT code, r²SCAN relaxation (6 atoms, 1,014 k-points, 4 steps): 11 s on 16 vCPUs (Intel Xeon).", "Our DFT code, r²SCAN single point with band energies (6 atoms, 486 k-points, bands at 234 k-points): 19 s on 4 vCPUs (Intel Xeon).", "Our DFT code, r²SCAN single point with density of states (6 atoms, 200 k-points, 1,600-point k-mesh for the density of states): 15 s on 4 vCPUs (Intel Xeon).", "Our DFT code, r²SCAN+SOC single point with density of states (6 atoms, 200 k-points, 1,600-point k-mesh for the density of states): 10 s on 16 vCPUs (Intel Xeon).", "Together these used 13 vCPU-minutes."]}}